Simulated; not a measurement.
{"formula": "NbIrIn", "space_group": "P-62m", "property": "optical response and colour of a metal", "method": {"name": "r²SCAN", "program": "dft", "known_error": "In our tests on 21 metals, its reflectance near 633 nm missed the measured one by 4 percentage points in the median, but by 19 to 28 in copper, TiN and AuAl₂, and in an earlier test by 38 in VN."}, "notes": ["The spectrum is that of independent particles, without local fields or spin–orbit coupling. The free electrons' damping isn't calculated, but taken as 0.1 eV. The transitions between bands are smeared by 0.1 eV, and their lifetimes, which would smooth peaks and dips, are left out.", "A reflectance is a flat surface's at normal incidence, and the colour is that of its mirror reflection in daylight. They and ε are means over polarisations. The film is free-standing and has that mean ε, and the sunlight is AM1.5G. The sphere is far smaller than the wavelength, and a value for a range is a mean over photon energy.", "The lowest plasmon is taken as the first energy at which ε₁ rises through zero with an ε₂ under 2, or under 5 if that zero is sharp. The strongest peak of energy loss can lie far higher. Over 8 eV ε₁ often grazes zero, so the plasmon can be many eV wide, and another zero could have counted. Its energy hasn't been tested against measurement."], "structure": {"cell": {"a": 7.747, "c": 2.981}, "sites": [["Nb", "3f", 0.3704, 0, 0], ["Ir", "1a", 0, 0, 0], ["Ir", "2d", "1/3", "2/3", 0.5], ["In", "3g", 0.7054, 0, 0.5]], "relaxed_in": "r²SCAN", "starting_structure": "a calculated one from the Open Quantum Materials Database"}, "values": {"unscreened_plasma_energy_of_free_electrons_eV": 3.22, "least_unscreened_plasma_energy_over_polarisations_eV": 2.34, "polarisation_of_plasmon_and_onset": "along c", "lowest_plasmon_eV": 13.38, "interband_onset_eV": null, "reflectance_percent": {"450 nm": 54, "550 nm": 58, "633 nm": 57, "650 nm": 56}, "permittivity_at_633_nm": {"ε1": 14, "ε2": 33}, "interband_ε2": {"0.5 eV": 27, "0.75 eV": 18, "1 eV": 19, "1.25 eV": 25, "1.5 eV": 31, "2 eV": 33, "3 eV": 19, "5 eV": 13}, "colour_CIELAB": {"L*": 81, "a*": -2, "b*": 3, "C*": 4}, "sunlight_absorbed_by_an_opaque_piece_percent": 45, "daylight_through_a_10_nm_film_percent": 13, "width_of_hyperbolic_range_eV": 0.0, "absorption_of_a_small_sphere_in_water_um2_per_um3": {"400 to 700 nm": 9.8, "700 to 1350 nm": 2.9}, "mean_interband_ε2_from_800_to_2500_nm": 23}, "ground_state": {"method": "r²SCAN", "program": "dft", "energy_above_hull_meV_per_atom": 61, "magnetic_order": "none"}, "notes_on_the_results": {"notes": ["The free electrons' plasma energy is 3.22 eV (2.3 across c and 4.5 along c). The plasmon is given for light polarised along c, where the crystal conducts best. That polarisation's ε₁ first rises through zero at 0.83 eV, but with an ε₂ of 14 that is too damped to count as a plasmon. The lowest zero that is sharp, or has little loss, is the plasmon at 13.38 eV.", "Up to 8 eV, the mean ε₂ of the transitions between bands has local peaks of 27 at 0.5 eV and 33 at 2.0 eV. For light polarised along c, the ε₂ of the transitions between bands is already over 1 at 0.3 eV, the lowest energy that is looked at, so no onset is given. A clear window, in which it stays under 1 just above the plasmon, is looked for only where the plasmon lies under 5 eV.", "At 633 nm, depending on the polarisation, it reflects 58% across c and 55% along c, a contrast of 3 points.", "Between 0.5 and 5 eV, a small sphere of it in water absorbs with its most prominent peak at 4.12 eV, where its cross-section for each volume is 30 μm² per μm³ and ε is −0.17 + 12i for the polarisation that absorbs most. By 5 eV that cross-section has risen further, to 43. The sphere's plasmon needs ε₁ near −3.5 and a small ε₂.", "From 0.33 eV to 0.83 eV, ε₁ is negative for one polarisation and positive for another, and that is the widest of several such stretches. But to count as hyperbolic it has to be larger in size than ε₂ in both, and no such range is 0.05 eV wide. Within that stretch it comes nearest at 0.66 eV, where ε is 19 + 26i across c and −19 + 25i along c."]}, "run_times": {"this_property": ["r²SCAN single point with independent-particle optics (9 atoms, 540 k-points, 144 bands, k·p interpolation between the k-points): 4.2 min on 4 vCPUs (Intel Xeon)."]}}